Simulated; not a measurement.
{"layers_of": "Al(CH3)", "formula": "AlCH3", "series": "Only the coverage changes.", "face": "Rh(100)", "about": "Part of a network of reactions for the thermal atomic layer deposition of Rh on itself. The slab was cut from the crystal at rev-vdW-DF2's lattice (a = 3.811 Å), and is 7.6 Å thick, with its lowest 60% of atoms held. In rev-vdW-DF2 its surface energy is 14% above that of the lowest face that was tried, (111). In rev-vdW-DF2's tests of this slab with Cl, CO and an adatom, a finer k-mesh than the energies' moved an energy of adsorption by up to 0.01 eV (0.6%), a wider cell (where the site was the same) by 0.007 eV (0.4%), and more held layers by 0.02 eV (1.1%), where the percentages are of those energies' mean size.", "method": "Plane-wave PAW DFT in our DFT code. rev-vdW-DF2 made the structures and vibrations, from starts that learned potentials proposed, and r²SCAN+rVV10, optB88-vdW and RPBE are single points on those structures. optB88-vdW is close kin to rev-vdW-DF2, so their agreement shows little. RPBE has no dispersion, so it binds large fragments too weakly, to the slab and to each other. A star marks what is adsorbed. Energies are electronic, with no zero-point energy unless they say so. PET-MAD ran with D3 dispersion. The slab is Rh80, with its lowest 48 atoms held, in a cell of 1.16 nm² by 27.5 Å, with a dipole correction. Its k-mesh is 2×2 shifted for structures and 3×3 for energies, which are extrapolated from a Gaussian smearing of 0.2 eV. Each energy had a search for lower electronic states. rev-vdW-DF2's also tested for a magnet, and the other methods have spin only where it found one. Each layer is the lowest that was found with every copy whole and touching the slab, and with no atom of the slab over about 1.8 Å from its site. It has to repeat with the cell, so an order that doesn't fit is missed. Copies may not come within bonding distance, of about 1.25 single bonds, except by metal, Si or B atoms, or as bare P. Nothing here tests a layer against breaking up, or against a compound of the film.", "known_errors": ["Against 9 binding energies of H, O and small molecules on Ru, Rh and Ir, derived from measurements, the mean absolute error was 0.33 eV (29% of the mean size) in rev-vdW-DF2, 0.49 (43%) in r²SCAN+rVV10, 0.33 (29%) in optB88-vdW and 0.29 (25%) in RPBE. In rev-vdW-DF2, all of them were too strong. RPBE's error is mostly that of NH₃ and two alkanes, which it binds too weakly or not at all. In rev-vdW-DF2, 7 differences between them of over 0.2 eV (0.61 on average) were 25% off, and 100% had the right sign. So rev-vdW-DF2 missed our pass mark (0.2 eV and 25%, with differences under 50% off and 85% right in sign). Trends between faces are barely tested. No measured case had a halogen, a precursor or a large ligand, or was on Mo or a compound.", "Against the 7 densest layers seen in vacuum on Ru and Rh, the mean absolute error was 0.10 of a layer (17% of the mean size) in rev-vdW-DF2, 0.14 (23%) in r²SCAN+rVV10, 0.10 (17%) in optB88-vdW and 0.08 (14%) in RPBE. Ours end where one more molecule binds by under 30 kT, partly at assumed temperatures, and Cl's and Br's were 56% and 31% too dense in rev-vdW-DF2, though slow sticking may limit the measured ones. Against 2 measured falls of binding with coverage on Ru, the mean absolute error was 0.18 eV (41% of the mean size) in rev-vdW-DF2, 0.15 (34%) in r²SCAN+rVV10, 0.18 (40%) in optB88-vdW and 0.07 (16%) in RPBE. So rev-vdW-DF2 met our pass mark (20% in the layers, and 0.2 eV and 50% in the falls). No measured case was of a large ligand, or on Mo or a compound.", "For 42 random fragments and faces, a search twice as long from another seed differed by 0.010 eV a copy on average over 216 counts (4% of their mean change with coverage), and 0.24 at worst, where no atom of the slab had moved by over 0.8 Å. Where one had, it was 0.037 eV a copy on average over 69 counts (11% of their mean change with coverage), and 0.23 at worst.", "In 54 random cases with no spin in the narrower cells, VASP's r²SCAN+rVV10 gave the changes in a copy's mean energy with coverage within 0.011 eV of this program's on average (2.4% of their mean size), and 0.05 eV at worst."], "search": "At each count the learned potential PET-MAD began 48 to 96 relaxations, of ordered and random arrangements and of changes to the lowest. Another learned potential also ranked the lowest, with short anneals. DFT relaxed up to 4 of each count, and a lower one may exist.", "reaction": "Al(solid) + CH4(g) → Al(CH3)* + 0.5 H2(g)", "how_to_read": "A further copy's energy is the mean for those added since the row before. Structures have z from the clean slab's highest atom, and leave out H. Distances between copies leave out H. Only the last listed copy vibrates, with everything else still, and it needn't be a typical one.", "clean_face_in_rev-vdW-DF2": {"sides_Å": [[10.78, 0.0], [0.0, 10.78]], "repeats_of_its_smallest_cell": 16, "work_function_eV": 5.37, "highest_atoms_Å": "Rh 1.35 1.35 -1.82; Rh 1.35 4.04 -1.82; Rh 1.35 6.74 -1.82; Rh 1.35 9.43 -1.82; Rh 4.04 1.35 -1.82; Rh 4.04 4.04 -1.82; Rh 4.04 6.74 -1.82; Rh 4.04 9.43 -1.82; Rh 6.74 1.35 -1.82; Rh 6.74 4.04 -1.82; Rh 6.74 6.74 -1.82; Rh 6.74 9.43 -1.82; Rh 9.43 1.35 -1.82; Rh 9.43 4.04 -1.82; Rh 9.43 6.74 -1.82; Rh 9.43 9.43 -1.82; Rh 0.00 0.00 0.00; Rh 0.00 2.70 0.00; Rh 0.00 5.39 0.00; Rh 0.00 8.09 0.00; Rh 2.70 0.00 0.00; Rh 2.70 2.70 0.00; Rh 2.70 5.39 0.00; Rh 2.70 8.09 0.00; Rh 5.39 0.00 0.00; Rh 5.39 2.70 0.00; Rh 5.39 5.39 0.00; Rh 5.39 8.09 0.00; Rh 8.09 0.00 0.00; Rh 8.09 2.69 0.00; Rh 8.08 5.39 0.00; Rh 8.09 8.09 0.00"}, "layers": [{"copies": 1, "per_nm²": 0.9, "each_further_copy_eV": {"rev-vdW-DF2": -1.75, "r²SCAN+rVV10": -1.86, "optB88-vdW": -1.85, "RPBE": -1.3, "range": "0.56 eV, 33% of their mean size (0.11 eV without RPBE)", "signs": "agree"}, "in_rev-vdW-DF2": {"copies_by_their_bonds": {"Al to 4 Rh": 1}, "bonds_to_the_slab_Å": {"Al–Rh": "2.56"}, "mean_bader_charge_e": 1.25, "work_function_eV": 5.22, "largest_move_of_a_slab_atom_Å": 0.02, "the_last_copy's_wavenumbers_cm-1": "27 67 81 169 170 224 621 622 624 1145 1390 1391 2937 3023 3024", "structure_Å": "Al 4.04 9.43 1.72; C 4.03 9.43 3.68"}}, {"copies": 4, "per_nm²": 3.4, "each_further_copy_eV": {"rev-vdW-DF2": -1.9, "r²SCAN+rVV10": -2.03, "optB88-vdW": -2.01, "RPBE": -1.37, "range": "0.66 eV, 36% of their mean size (0.13 eV without RPBE)", "signs": "agree"}, "mean_of_all_copies_eV": {"rev-vdW-DF2": -1.87, "r²SCAN+rVV10": -1.99, "optB88-vdW": -1.97, "RPBE": -1.35}, "in_rev-vdW-DF2": {"copies_by_their_bonds": {"Al to 4 Rh": 4}, "bonds_to_the_slab_Å": {"Al–Rh": "2.53 to 2.59"}, "to_the_nearest_other_copy_Å": "3.76", "mean_bader_charge_e": 1.24, "work_function_eV": 5.03, "largest_move_of_a_slab_atom_Å": 0.04, "the_last_copy's_wavenumbers_cm-1": "73 87 104 174 176 231 620 621 622 1146 1388 1392 2931 3012 3018", "structure_Å": "Al 6.70 1.35 1.73; C 6.82 1.34 3.70; Al 6.70 6.74 1.73; C 6.82 6.73 3.70; Al 4.08 4.04 1.73; C 3.96 4.03 3.70; Al 4.08 9.43 1.73; C 3.96 9.43 3.70"}}, {"copies": 6, "per_nm²": 5.2, "each_further_copy_eV": {"rev-vdW-DF2": -1.97, "r²SCAN+rVV10": -2.1, "optB88-vdW": -2.08, "RPBE": -1.34, "range": "0.76 eV, 41% of their mean size (0.13 eV without RPBE)", "signs": "agree"}, "mean_of_all_copies_eV": {"rev-vdW-DF2": -1.9, "r²SCAN+rVV10": -2.02, "optB88-vdW": -2.0, "RPBE": -1.35}, "in_rev-vdW-DF2": {"copies_by_their_bonds": {"Al to 4 Rh": 6}, "bonds_to_the_slab_Å": {"Al–Rh": "2.54 to 2.59"}, "to_the_nearest_other_copy_Å": "3.77 to 3.79", "mean_bader_charge_e": 1.23, "work_function_eV": 5.0, "largest_move_of_a_slab_atom_Å": 0.05, "the_last_copy's_wavenumbers_cm-1": "79 102 132 175 181 232 617 620 621 1146 1391 1394 2929 3009 3021", "structure_Å": "Al 1.35 9.43 1.74; C 1.56 9.59 3.69; Al 6.76 4.06 1.74; C 6.71 4.01 3.71; Al 9.41 1.33 1.74; C 9.46 1.37 3.71; Al 9.42 6.76 1.74; C 9.50 6.74 3.71; Al 4.04 6.74 1.74; C 3.84 6.57 3.70; Al 6.75 9.41 1.74; C 6.66 9.43 3.71"}}, {"copies": 8, "per_nm²": 6.9, "each_further_copy_eV": {"rev-vdW-DF2": -2.07, "r²SCAN+rVV10": -2.2, "optB88-vdW": -2.18, "RPBE": -1.3, "range": "0.90 eV, 46% of their mean size (0.13 eV without RPBE)", "signs": "agree"}, "mean_of_all_copies_eV": {"rev-vdW-DF2": -1.94, "r²SCAN+rVV10": -2.07, "optB88-vdW": -2.05, "RPBE": -1.34}, "in_rev-vdW-DF2": {"copies_by_their_bonds": {"Al to 4 Rh": 8}, "bonds_to_the_slab_Å": {"Al–Rh": "2.55 to 2.56"}, "to_the_nearest_other_copy_Å": "3.81", "mean_bader_charge_e": 1.23, "work_function_eV": 5.01, "largest_move_of_a_slab_atom_Å": 0.05, "the_last_copy's_wavenumbers_cm-1": "95 139 175 180 197 234 613 621 625 1146 1396 1397 2939 3016 3025", "structure_Å": "Al 1.36 9.44 1.75; C 1.47 9.48 3.72; Al 6.75 4.05 1.75; C 6.86 4.09 3.72; Al 9.43 1.33 1.75; C 9.38 1.22 3.72; Al 1.33 4.04 1.75; C 1.22 3.99 3.72; Al 9.44 6.75 1.75; C 9.48 6.87 3.72; Al 4.04 6.72 1.75; C 3.99 6.61 3.72; Al 4.05 1.36 1.75; C 4.09 1.48 3.72; Al 6.72 9.43 1.75; C 6.61 9.38 3.72"}}, {"copies": 10, "per_nm²": 8.6, "each_further_copy_eV": {"rev-vdW-DF2": -1.07, "r²SCAN+rVV10": -1.34, "optB88-vdW": -1.11, "RPBE": -0.09, "range": "1.25 eV, 139% of their mean size (0.27 eV without RPBE)", "signs": "agree"}, "mean_of_all_copies_eV": {"rev-vdW-DF2": -1.77, "r²SCAN+rVV10": -1.92, "optB88-vdW": -1.86, "RPBE": -1.09}, "in_rev-vdW-DF2": {"copies_by_their_bonds": {"Al to 4 Rh": 10}, "bonds_to_the_slab_Å": {"Al–Rh": "2.44 to 2.70"}, "to_the_nearest_other_copy_Å": "2.91 to 3.23", "contacts_of_bonding_length_between_copies": {"Al–Al": 8}, "mean_bader_charge_e": 1.25, "work_function_eV": 5.04, "largest_move_of_a_slab_atom_Å": 0.25, "the_last_copy's_wavenumbers_cm-1": "146 216 238 245 267 360 589 619 629 1151 1402 1411 3005 3081 3094", "structure_Å": "Al 9.46 3.99 1.71; C 9.55 3.75 3.67; Al 3.83 9.65 1.80; C 3.51 9.98 3.72; Al 1.10 6.71 1.76; C 0.75 6.60 3.70; Al 6.78 9.45 1.83; C 6.90 9.42 3.81; Al 4.02 3.80 1.76; C 3.94 3.50 3.71; Al 1.32 1.40 1.71; C 1.22 1.65 3.67; Al 6.95 6.51 1.79; C 7.19 6.14 3.72; Al 6.76 1.59 1.76; C 6.80 1.89 3.71; Al -1.10 9.46 1.76; C -0.74 9.56 3.70; Al 4.01 6.72 1.83; C 4.03 6.81 3.81"}}, {"copies": 12, "per_nm²": 10.3, "each_further_copy_eV": {"rev-vdW-DF2": -0.18, "r²SCAN+rVV10": -0.44, "optB88-vdW": -0.14, "RPBE": 0.93, "range": "1.37 eV, 324% of their mean size (0.30 eV without RPBE)", "signs": "differ, but only by RPBE's"}, "mean_of_all_copies_eV": {"rev-vdW-DF2": -1.5, "r²SCAN+rVV10": -1.68, "optB88-vdW": -1.57, "RPBE": -0.75}, "in_rev-vdW-DF2": {"copies_by_their_bonds": {"Al to 4 Rh": 12}, "bonds_to_the_slab_Å": {"Al–Rh": "2.44 to 2.76"}, "to_the_nearest_other_copy_Å": "2.90 to 2.92", "contacts_of_bonding_length_between_copies": {"Al–Al": 16}, "mean_bader_charge_e": 1.26, "work_function_eV": 4.97, "largest_move_of_a_slab_atom_Å": 0.25, "the_last_copy's_wavenumbers_cm-1": "182 213 238 281 333 425 592 637 653 1163 1414 1433 3009 3083 3143", "structure_Å": "Al 4.29 1.34 1.78; C 4.86 1.30 3.67; Al 6.94 -1.16 1.75; C 7.30 -1.25 3.70; Al 6.49 6.73 1.78; C 5.91 6.69 3.67; Al 9.41 6.94 1.81; C 9.29 6.89 3.80; Al 9.23 1.16 1.75; C 8.86 1.25 3.70; Al 9.68 4.05 1.78; C 10.25 4.09 3.67; Al 6.76 3.84 1.81; C 6.87 3.89 3.80; Al 4.02 -1.55 1.81; C 3.90 -1.50 3.80; Al 1.55 6.55 1.75; C 1.91 6.64 3.70; Al 1.37 1.55 1.81; C 1.48 1.50 3.80; Al 11.88 -1.34 1.78; C 11.30 -1.30 3.67; Al 3.84 4.23 1.75; C 3.47 4.14 3.70"}}, {"copies": 13, "per_nm²": 11.2, "each_further_copy_eV": {"rev-vdW-DF2": 2.76, "r²SCAN+rVV10": 2.54, "optB88-vdW": 2.94, "RPBE": 3.95, "range": "1.41 eV, 46% of their mean size (0.40 eV without RPBE)", "signs": "agree"}, "mean_of_all_copies_eV": {"rev-vdW-DF2": -1.18, "r²SCAN+rVV10": -1.35, "optB88-vdW": -1.23, "RPBE": -0.39}, "in_rev-vdW-DF2": {"copies_by_their_bonds": {"Al to 4 Rh": 12, "Al to 4 Rh; C to 1 Rh": 1}, "bonds_to_the_slab_Å": {"Al–Rh": "2.35 to 2.73", "C–Rh": "2.18"}, "to_the_nearest_other_copy_Å": "2.55 to 2.92", "contacts_of_bonding_length_between_copies": {"Al–Al": 20}, "mean_bader_charge_e": 1.3, "work_function_eV": 4.73, "largest_move_of_a_slab_atom_Å": 0.32, "the_last_copy_is_bonded": "Al to 4 Rh; C to 1 Rh", "the_last_copy's_wavenumbers_cm-1": "275 297 310 370 386 407 556 671 839 1275 1358 1473 2682 3028 3124", "structure_Å": "Al 4.06 4.40 1.85; C 3.98 4.38 3.88; Al 9.20 4.07 1.83; C 8.55 4.14 3.74; Al 9.43 1.15 1.78; C 9.14 1.23 3.77; Al 4.10 1.29 1.87; C 4.75 1.25 3.79; Al 6.53 6.59 1.68; C 5.97 6.49 3.56; Al 9.40 6.97 1.81; C 9.17 7.02 3.79; Al 1.26 4.07 1.82; C 0.81 4.11 3.76; Al 6.95 9.38 1.75; C 7.38 9.56 3.67; Al 1.39 1.35 1.83; C 1.75 1.36 3.80; Al 1.55 6.76 1.77; C 1.72 6.88 3.73; Al 4.04 9.15 1.82; C 4.16 9.06 3.80; Al 1.11 9.43 1.76; C 0.65 9.52 3.67; Al 6.80 1.32 1.40; C 6.25 3.15 2.26"}}, {"copies": 14, "per_nm²": 12.0, "each_further_copy_eV": {"rev-vdW-DF2": 3.35, "r²SCAN+rVV10": 3.07, "optB88-vdW": 3.64, "RPBE": 4.52, "range": "1.45 eV, 40% of their mean size (0.57 eV without RPBE)", "signs": "agree"}, "mean_of_all_copies_eV": {"rev-vdW-DF2": -0.85, "r²SCAN+rVV10": -1.04, "optB88-vdW": -0.88, "RPBE": -0.04}, "in_rev-vdW-DF2": {"copies_by_their_bonds": {"Al to 4 Rh": 12, "Al to 4 Rh; C to 1 Rh": 2}, "bonds_to_the_slab_Å": {"Al–Rh": "2.38 to 2.68", "C–Rh": "2.17 to 2.18"}, "to_the_nearest_other_copy_Å": "2.05 to 2.80", "contacts_of_bonding_length_between_copies": {"Al–C": 4, "Al–Al": 24}, "mean_bader_charge_e": 1.32, "work_function_eV": 4.24, "largest_move_of_a_slab_atom_Å": 0.37, "the_last_copy_is_bonded": "Al to 4 Rh", "the_last_copy's_wavenumbers_cm-1": "205 250 302 342 413 509 549 617 693 1191 1437 1446 3018 3079 3150", "structure_Å": "Al 9.36 6.67 1.83; C 9.37 6.75 3.89; Al 9.43 3.81 1.74; C 9.83 3.40 3.68; Al 1.40 1.42 1.92; C 1.48 1.46 3.96; Al 1.31 9.39 1.85; C 1.08 9.11 3.85; Al 4.15 1.45 1.84; C 4.45 1.81 3.77; Al 9.31 -1.32 1.56; C 10.03 0.60 2.33; Al 6.75 4.06 1.75; C 7.10 4.31 3.71; Al 4.14 9.47 1.92; C 4.27 9.59 3.95; Al 6.51 6.74 1.74; C 6.09 7.00 3.70; Al 6.84 9.44 1.63; C 8.19 9.36 3.33; Al 6.93 1.37 1.76; C 7.18 1.19 3.78; Al 1.34 4.11 1.54; C 1.18 5.47 3.35; Al 1.36 6.60 1.65; C 3.31 7.37 2.35; Al 4.05 4.26 1.78; C 3.82 4.57 3.80"}}, {"copies": 16, "per_nm²": 13.8, "mean_of_all_copies_eV": {"rev-vdW-DF2": -0.27, "r²SCAN+rVV10": -0.42, "optB88-vdW": -0.31, "RPBE": 0.54}, "in_rev-vdW-DF2": {"copies_by_their_bonds": {"Al to 4 Rh": 14, "Al to 1 Rh": 2}, "bonds_to_the_slab_Å": {"Al–Rh": "2.36 to 3.06"}, "to_the_nearest_other_copy_Å": "2.08 to 2.73", "contacts_of_bonding_length_between_copies": {"Al–Al": 32, "Al–C": 4}, "mean_bader_charge_e": 1.23, "work_function_eV": 4.28, "largest_move_of_a_slab_atom_Å": 0.81, "the_last_copy_is_bonded": "Al to 4 Rh", "the_last_copy's_wavenumbers_cm-1": "267 286 340 383 406 518 551 646 673 1221 1400 1435 3077 3139 3220", "structure_Å": "Al 4.09 3.77 2.31; C 4.26 3.77 4.45; Al 4.09 9.16 2.30; C 4.26 9.16 4.45; Al 1.25 1.36 1.90; C 0.90 1.42 3.96; Al 6.72 1.62 3.05; C 6.68 2.03 5.17; Al 1.38 9.45 1.68; C 1.63 9.52 3.62; Al 6.80 9.83 1.74; C 6.60 10.40 3.68; Al 1.38 4.06 1.68; C 1.63 4.13 3.62; Al 6.80 4.44 1.74; C 6.60 5.01 3.68; Al 1.25 6.75 1.90; C 0.90 6.81 3.96; Al 6.72 7.01 3.05; C 6.68 7.42 5.17; Al 9.18 1.35 1.52; C 8.76 1.57 3.46; Al 4.08 6.46 1.74; C 3.89 6.57 3.67; Al 9.44 4.06 1.61; C 9.50 4.20 3.59; Al 9.44 9.45 1.61; C 9.50 9.59 3.59; Al 9.18 6.74 1.52; C 8.76 6.96 3.46; Al 4.08 1.07 1.74; C 3.89 1.18 3.67"}}], "denser_layers": "The search stopped once further copies bound over 3.5 eV more weakly than a lone one on PET-MAD. Beyond 12 in the cell further copies bind over 3.5 eV more weakly than a lone one in rev-vdW-DF2, so those rows are forced packings. A real layer may saturate well before that, or take up more by rebuilding the face further.", "unevenness": "In rev-vdW-DF2 these counts lie above patches of a thinner and a denser layer: 4 (0.31 eV a cell), 6 (0.25 eV a cell). Either the copies gather into islands, or the denser layer rebuilds the face, or the cell or the search missed a lower arrangement.", "lower_structures": ["In rev-vdW-DF2, with 13 in the cell, a start in which a copy broke up ended 0.89 eV a cell lower, so that layer is at best metastable.", "In rev-vdW-DF2, with 14 in the cell, a start in which a copy broke up ended 0.10 eV a cell lower, so that layer is at best metastable."], "whether_the_methods_agree_on_further_copies": {"margin_eV": 0.05, "on_each_member's_sign": {"agree": 7, "disagree": 1}, "on_each_pair's_order": {"agree": 23, "disagree": 1, "too_close_to_tell": 4}}, "doubts": ["Some of these results are doubtful; see the notes after them."], "notes_on_the_results": {"doubts": ["With 16 in the cell, atoms of the slab move by up to 0.8 Å, which the listed structures don't show. So those energies include a lifting of atoms or a rebuilding of the face, which wasn't searched for itself. They can lie several eV a cell above the lowest, so no further copy's energy is listed between such a row and the next."]}, "run_times": ["a search for a fragment's layers with the learned potential PET-MAD (160 atoms): 6,589 s on 16 vCPUs (AMD EPYC).", "anneals by molecular dynamics, and relaxations with a learned potential, and not DFT, 9 runs (85 to 160 atoms): 108 to 141 s each on one shared H100.", "relaxations with a learned potential, and not DFT, 9 runs (85 to 160 atoms): 1 to 6 s each on one shared H100.", "rev-vdW-DF2 relaxation of a slab in our DFT code, 34 runs (80 to 160 atoms): 67 to 552 s each on 16 vCPUs (AMD EPYC, Intel Xeon).", "rev-vdW-DF2 single point on a slab in our DFT code, with a search for lower electronic states, 11 runs (80 to 160 atoms): 27 to 1,416 s each on 16 vCPUs (AMD EPYC, Intel Xeon).", "r²SCAN+rVV10 single point on a slab in our DFT code, with a search for lower electronic states, 10 runs (80 to 160 atoms): 194 to 1,063 s each on 16 vCPUs (AMD EPYC, Intel Xeon).", "optB88-vdW single point on a slab in our DFT code, with a search for lower electronic states, 10 runs (80 to 160 atoms): 53 to 692 s each on 16 vCPUs (AMD EPYC, Intel Xeon).", "RPBE single point on a slab in our DFT code, with a search for lower electronic states, 10 runs (80 to 160 atoms): 57 to 116 s each on 16 vCPUs (AMD EPYC, Intel Xeon).", "rev-vdW-DF2 force constants of an adsorbate by finite differences in our DFT code, 9 runs (85 to 160 atoms): 707 to 1,269 s each on 16 vCPUs (AMD EPYC, Intel Xeon)."]}